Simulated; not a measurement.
{"formula": "Ti6AlBi2", "space_group": "P-62m", "property": "optical response and colour of a metal", "method": {"name": "r²SCAN", "program": "dft", "known_error": "In our tests on 21 metals, its reflectance near 633 nm missed the measured one by 4 percentage points in the median, but by 19 to 28 in copper, TiN and AuAl₂, and in an earlier test by 38 in VN."}, "notes": ["The spectrum is that of independent particles, without local fields or spin–orbit coupling. The free electrons' damping isn't calculated, but taken as 0.1 eV. The transitions between bands are smeared by 0.1 eV, and their lifetimes, which would smooth peaks and dips, are left out.", "A reflectance is a flat surface's at normal incidence, and the colour is that of its mirror reflection in daylight. They and ε are means over polarisations. The film is free-standing and has that mean ε, and the sunlight is AM1.5G. The sphere is far smaller than the wavelength, and a value for a range is a mean over photon energy. The dip is the lowest clear local minimum from 390 to 750 nm, and its place is only rough.", "The lowest plasmon is taken as the first energy at which ε₁ rises through zero with an ε₂ under 2, or under 5 if that zero is sharp. The strongest peak of energy loss can lie far higher. Over 8 eV ε₁ often grazes zero, so the plasmon can be many eV wide, and another zero could have counted. Its energy hasn't been tested against measurement."], "structure": {"cell": {"a": 7.183, "c": 3.864}, "sites": [["Ti", "3f", 0.3845, 0, 0], ["Ti", "3g", 0.7692, 0, 0.5], ["Al", "1a", 0, 0, 0], ["Bi", "2d", "1/3", "2/3", 0.5]], "relaxed_in": "r²SCAN", "starting_structure": "a calculated one from the Open Quantum Materials Database"}, "values": {"unscreened_plasma_energy_of_free_electrons_eV": 1.24, "least_unscreened_plasma_energy_over_polarisations_eV": 0.78, "polarisation_of_plasmon_and_onset": "along c", "lowest_plasmon_eV": 16.94, "interband_onset_eV": null, "reflectance_percent": {"450 nm": 50, "550 nm": 46, "633 nm": 49, "650 nm": 50}, "permittivity_at_633_nm": {"ε1": 1.9, "ε2": 17}, "dip_in_reflectance": {"wavelength_nm": 400, "reflectance_percent": 42}, "interband_ε2": {"0.5 eV": 33, "0.75 eV": 57, "1 eV": 38, "1.25 eV": 35, "1.5 eV": 29, "2 eV": 16, "3 eV": 12, "5 eV": 10}, "colour_CIELAB": {"L*": 74, "a*": 1, "b*": -3, "C*": 3}, "sunlight_absorbed_by_an_opaque_piece_percent": 46, "daylight_through_a_10_nm_film_percent": 27, "width_of_hyperbolic_range_eV": 0.0, "absorption_of_a_small_sphere_in_water_um2_per_um3": {"400 to 700 nm": 15, "700 to 1350 nm": 4.4}, "mean_interband_ε2_from_800_to_2500_nm": 41}, "ground_state": {"method": "r²SCAN", "program": "dft", "energy_above_hull_meV_per_atom": 35, "magnetic_order": "none"}, "notes_on_the_results": {"notes": ["The free electrons' plasma energy is 1.24 eV (0.8 across c and 1.8 along c). The plasmon is given for light polarised along c, where the crystal conducts best. That polarisation's ε₁ first rises through zero at 0.24 eV, but with an ε₂ of 24 that is too damped to count as a plasmon. The lowest zero that is sharp, or has little loss, is the plasmon at 16.94 eV.", "Up to 8 eV, the mean ε₂ of the transitions between bands has local peaks of 57 at 0.8 eV and 12 at 5.7 eV. For light polarised along c, the ε₂ of the transitions between bands is already over 1 at 0.3 eV, the lowest energy that is looked at, so no onset is given. A clear window, in which it stays under 1 just above the plasmon, is looked for only where the plasmon lies under 5 eV.", "Between 0.5 and 5 eV, a small sphere of it in water absorbs with its most prominent peak at 3.56 eV, where its cross-section for each volume is 33 μm² per μm³ and ε is −0.47 + 10i for the polarisation that absorbs most. By 5 eV that cross-section has risen further, to 47. The sphere's plasmon needs ε₁ near −3.5 and a small ε₂.", "From 4.88 eV to 5.69 eV, ε₁ is negative for one polarisation and positive for another, and that is the widest of several such stretches. But to count as hyperbolic it has to be larger in size than ε₂ in both, and no such range is 0.05 eV wide. Within that stretch it comes nearest at 5.20 eV, where ε is 2.0 + 7.9i across c and −2.1 + 9.1i along c."]}, "run_times": {"this_property": ["r²SCAN single point with independent-particle optics (9 atoms, 396 k-points, 134 bands, k·p interpolation between the k-points): 77 s on 4 vCPUs (AMD EPYC)."]}}